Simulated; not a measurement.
{"formula": "CdZnSe2", "space_group": "P-4m2", "property": "Seebeck coefficient against doping and temperature", "of": {"carriers": "holes"}, "method": {"name": "Boltzmann equation at a constant relaxation time, on HSE06's bands with spin–orbit coupling, as our own script fitted them to its levels and r²SCAN's", "program": "The DFT code and BoltzTraP2 26.3.1"}, "notes": ["BoltzTraP2 interpolated the bands from 126 k-points that symmetry leaves distinct, and misses further points near the edges by about 1 meV.", "Each mass is that of one parabolic band with as many holes and the same conductivity or Seebeck coefficient.", "The values without an axis are for grains of all orientations side by side.", "While one sign of carrier conducts, the coefficient depends on how the relaxation time changes with energy, and not on its length. The second set of values has scattering in proportion to the density of states, which in doped crystals missed measurements by more, nearly always falling short, and sometimes had the wrong sign.", "Doping only moves the Fermi level in the static crystal's bands, which is crude at 10²¹ per cm³. Phonon drag and polarons are left out, and whether the crystal can be so doped or so heated isn't calculated.", "The remaining notes are on the crystal's structure and ground state.", "The gap in r²SCAN+rVV10 is typically 20 to 30% too narrow, by our tests."], "caution": "Some of these results are doubtful; see the notes after them.", "values": {"net_doping_per_cm3": [1e+18, 1e+19, 1e+20, 1e+21], "seebeck_coefficient_microvolt_per_K": {"300 K": [432, 254, 130, 41], "600 K": [585, 390, 214, 86], "900 K": [662, 465, 277, 127]}, "seebeck_coefficient_with_scattering_by_density_of_states_microvolt_per_K": {"300 K": [310, 134, 58, 10], "600 K": [458, 266, 120, 31], "900 K": [545, 350, 175, 55]}, "seebeck_coefficient_by_axis_microvolt_per_K": {"a": {"300 K": [422, 245, 128, 41], "600 K": [580, 386, 212, 84], "900 K": [659, 462, 274, 126]}, "c": {"300 K": [463, 279, 135, 43], "600 K": [598, 402, 219, 89], "900 K": [670, 472, 282, 130]}}, "conductivity_over_relaxation_time_1e18_per_ohm_m_s": {"300 K": [0.046, 0.42, 3.5, 30], "600 K": [0.036, 0.36, 3.4, 30], "900 K": [0.033, 0.33, 3.2, 29]}, "conductivity_over_relaxation_time_by_axis_1e18_per_ohm_m_s": {"a": {"300 K": [0.052, 0.47, 3.7, 31], "600 K": [0.039, 0.38, 3.6, 30], "900 K": [0.035, 0.35, 3.4, 30]}, "c": {"300 K": [0.034, 0.33, 3.2, 28], "600 K": [0.032, 0.32, 3.1, 28], "900 K": [0.03, 0.3, 3.0, 28]}}, "undoped_seebeck_coefficient_microvolt_per_K": {"900 K": -697}, "undoped_seebeck_coefficient_with_scattering_by_density_of_states_microvolt_per_K": {"900 K": -962}, "undoped_seebeck_coefficient_by_axis_microvolt_per_K": {"a": {"900 K": -689}, "c": {"900 K": -713}}, "undoped_conductivity_over_relaxation_time_1e18_per_ohm_m_s": {"900 K": 9.5e-05}, "undoped_conductivity_over_relaxation_time_by_axis_1e18_per_ohm_m_s": {"a": {"900 K": 9.7e-05}, "c": {"900 K": 9e-05}}, "undoped_carriers_of_each_sign_per_cm3": {"900 K": 430000000000000.0}, "fermi_level_below_the_valence_band_top_eV": {"300 K": [-0.06, 0.01, 0.1, 0.32], "600 K": [-0.19, -0.07, 0.06, 0.3], "900 K": [-0.36, -0.18, 0.01, 0.28]}, "conductivity_mass_in_electron_masses": {"300 K": [0.62, 0.67, 0.8, 0.93], "600 K": [0.77, 0.78, 0.82, 0.95], "900 K": [0.85, 0.85, 0.87, 0.98]}, "seebeck_mass_in_electron_masses": {"300 K": [0.62, 0.7, 1.1, 1.4], "600 K": [1.0, 1.0, 1.2, 1.5], "900 K": [1.2, 1.2, 1.3, 1.6]}, "highest_power_factor_over_relaxation_time_1e10_W_per_m_K2_s": {"300 K": 6.6, "600 K": 22, "900 K": 47}, "doping_at_that_power_factor_per_cm3": {"300 K": 2e+20, "600 K": 1e+21, "900 K": 1e+21}, "seebeck_coefficient_at_that_power_factor_microvolt_per_K": {"300 K": 93, "600 K": 86, "900 K": 127}, "with_a_coefficient_of_at_least_100_microvolt_per_K": {"highest_power_factor_over_relaxation_time_1e10_W_per_m_K2_s": {"300 K": 6.6, "600 K": 21}, "doping_at_that_power_factor_per_cm3": {"300 K": 2e+20, "600 K": 7e+20}, "seebeck_coefficient_at_that_power_factor_microvolt_per_K": {"300 K": 102, "600 K": 100}}, "gap_of_these_bands_eV": 1.71}, "structure": {"cell": {"a": 4.125, "c": 5.939}, "sites": [["Cd", "1a", 0, 0, 0], ["Zn", "1c", 0.5, 0.5, 0.5], ["Se", "2g", 0, 0.5, 0.2739]], "relaxed_in": "r²SCAN+rVV10", "starting_structure": "a calculated one from the Materials Project"}, "ground_state": {"method": "r²SCAN+rVV10", "program": "dft", "energy_above_hull_meV_per_atom": 14, "magnetic_order": "none"}, "notes_on_the_results": {"notes": ["The bands are r²SCAN's, corrected by a fit to HSE06's own levels at 58 k-points. Near the edges the fit misses a point that is left out of it by about 1 meV, on average.", "The bands have a gap of 1.71 eV, against a gap of 1.23 eV in r²SCAN with spin–orbit coupling.", "Within 0.3 eV of their top, the valence bands have maxima at Γ (one valley) and at Γ (one valley, 0.10 eV lower).", "The undoped values hang on the gap, and the coefficient above all on the assumption that electrons and holes have the same relaxation time. At 900 K they hold only for a perfect crystal, since a real one's defects can outnumber so few carriers. At 900 K the coefficient can be tens of μV/K off, since the sums count no state over 18 kT from the Fermi level. At 300 and 600 K the gap is too wide for the sums to give them.", "The highest power factor is sought among the dopings of 10¹⁷ to 10²¹ per cm³ that give the coefficient the carriers' own sign, and leave the Fermi level within 0.5 eV of the gap. At 600 and 900 K it is still rising at one of those limits. At 300 and 600 K its coefficient is under 100 μV/K in size, so the carriers' own conduction of heat would leave a poor thermoelectric.", "The remaining notes are on the crystal's structure and ground state.", "Another structure of this formula, one built by analogy in space group I-42d, lies 10 meV per atom below the crystal."], "on_the_method": {"known_error": "In our only tests with gaps over 1 eV in r²SCAN, on three oxides and TiCoSb, whose gaps reach 2.2 eV, it fell short of all 14 measured coefficients, typically by a third."}}, "run_times": {"this_property": ["r²SCAN single point, 2 runs (4 atoms): 8 s (96 k-points) and 8 s (392 k-points) on 4 vCPUs (AMD EPYC).", "r²SCAN single point with band energies, 2 runs (4 atoms, 96 k-points): 6 s (bands at 3 k-points) and 9 s (bands at 78 k-points) on 4 vCPUs (AMD EPYC).", "r²SCAN+SOC single point with band energies, 5 runs (4 atoms, 96 k-points): from 11 s (bands at 15 k-points) to 19 s (bands at 50 k-points) on 4 vCPUs (AMD EPYC), summing to 75 s.", "Gaussian-process model of a hybrid's correction to the bands, 3 runs: 1 to 2 s each on 4 vCPUs (AMD EPYC), summing to 5 s.", "HSE06+SOC single point with band energies, 2 runs (4 atoms, 64 k-points, light settings): 62 s (bands at 24 k-points) and 65 s (bands at 19 k-points) on 16 vCPUs (AMD EPYC).", "BoltzTraP2, band interpolation and Boltzmann transport (4 atoms, 8 bands, 126 irreducible k-points): 16 s on 4 vCPUs (AMD EPYC).", "BoltzTraP2, band interpolation and search for valleys (4 atoms, 8 bands, 126 irreducible k-points): 14 s on 4 vCPUs (AMD EPYC).", "Together these used 43 vCPU-minutes."]}}